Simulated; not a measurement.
{"formula": "ThCo2Si2", "space_group": "I4/mmm", "property": "Bader charges", "method": {"name": "r²SCAN, with Bader's analysis of the density", "program": "our DFT code", "known_error": "In our tests on over 100 crystals, our DFT code's and VASP's mean charges of an element differed by 0.01 e in the median, and by about 0.3 e at most, in perchlorates, where our DFT code's match a calculation with all the electrons."}, "notes": ["A Bader charge is not an oxidation state: in a salt it's usually smaller, and in an alloy it also counts how the atoms share the space.", "Our own script averages the atoms' charges, and gives any maximum of the density on a bond between two like atoms of a non-metal or metalloid to those atoms.", "Electrons between the atoms, as in an electride, count as an atom's unless the density has a maximum there.", "The values leave out spin–orbit coupling.", "The remaining notes are on the crystal's structure and ground state.", "r²SCAN can give a metal moments that are too large, or that the real one lacks, and can choose the wrong order."], "caution": "The crystal's structure or ground state is in some doubt; see the notes after the results.", "structure": {"cell": {"a": 4.062, "c": 9.482}, "sites": [["Th", "2a", 0, 0, 0], ["Co", "4d", 0, 0.5, 0.25], ["Si", "4e", 0, 0, 0.364]], "relaxed_in": "r²SCAN", "starting_structure": "a calculated one from the Materials Project"}, "values": {"mean_charges_e": {"Th": 1.83, "Co": -0.58, "Si": -0.34}, "mean_basin_volumes_Å3": {"Th": 20.4, "Co": 13.6, "Si": 15.4}}, "ground_state": {"method": "r²SCAN", "program": "our DFT code", "energy_above_hull_meV_per_atom": 0, "magnetic_order": "ferromagnetic"}, "notes_on_the_results": {"notes": ["The remaining notes are on the crystal's structure and ground state.", "Learned potentials relaxed some other structures of this formula and put them higher, and DFT didn't calculate them, so one may still be lower."]}, "run_times": {"this_property": ["Our DFT code, r²SCAN single point with Bader charges (5 atoms, 1,152 k-points, spin-polarised): 43 s on 4 vCPUs (AMD EPYC)."]}}